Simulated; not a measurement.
{"formula": "CaLaGa3S7", "space_group": "P2_1", "property": "point defect", "of": {"defect": "interstitial H"}, "method": {"name": "HSE06 supercell at one k-point, with the atoms held where r²SCAN left them after a search in PBEsol, and corrected for its size", "program": "VASP 6.6.1, with our DFT code for the band gap and the permittivities, and pydefect 0.10.1 for the correction", "known_error": "Hydrogen's levels were 0.09 eV from measured ones on average in eight semiconductors, though in wide gaps it came out deep where a shallow state is also seen."}, "notes": ["Charges from +1 to −1 were calculated, in a supercell of 48 atoms whose images lie 11.4 Å apart. There, at one mean-value k-point, away from Γ, VASP relaxed eleven defect structures with PBEsol, and then, with r²SCAN, the best at each charge that the defect held. A relaxation stops, often at its first step in the second functional, once it is predicted to gain under 4 meV more in the first or 8 meV in the second, and that gain is counted. One that runs out of steps may have up to 50 meV left. The size correction (after Kumagai and Oba) uses a static permittivity of 10.6 to 15.1 by axis.", "Only its likeliest places were calculated, so a lower one may have been missed. Only the nearest neighbours are listed, so longer bonds may be left out.", "The remaining notes are on the crystal's structure and ground state.", "The gap in r²SCAN is typically 20 to 30% too narrow, by our tests."], "caution": "Some of these results are doubtful; see the notes after them.", "values": {"host_band_gap_eV": 3.33, "stable_charges": [1, -1], "transition_levels": [{"charges": "+1/-1", "above_valence_band_eV": 2.06, "below_conduction_band_eV": 1.27}]}, "structure": {"cell": {"a": 6.238, "b": 9.572, "c": 9.63, "beta": 88.98}, "sites": [["Ca", "2a", 0.0386, 0, 0.4218], ["La", "2a", -0.0022, 0.2984, 0.1021], ["Ga", "2a", 0.4534, 0.4969, 0.8986], ["Ga", "2a", 0.4632, 0.7924, 0.5996], ["Ga", "2a", 0.5077, 0.1473, 0.7578], ["S", "2a", 0.184, 0.292, 0.3908], ["S", "2a", 0.1927, 0.0032, 0.1079], ["S", "2a", 0.276, 0.9823, 0.683], ["S", "2a", 0.2497, 0.5739, 0.0856], ["S", "2a", 0.2729, 0.2959, 0.8565], ["S", "2a", 0.2773, 0.7439, 0.4042], ["S", "2a", 0.2954, 0.623, 0.7284]], "relaxed_in": "r²SCAN", "starting_structure": "a calculated one from the Materials Project"}, "ground_state": {"method": "r²SCAN", "program": "our DFT code", "energy_above_hull_meV_per_atom": 13, "magnetic_order": "none"}, "notes_on_the_results": {"notes": ["VASP then ran HSE06 on four of the defect's structures and on the perfect cell, with the atoms held. Those are the states that were stable in r²SCAN or might become so, and the hybrid hasn't tested any other charge. The valence-band top is the perfect cell's highest level, moved by r²SCAN's step from its k-point to the true top, and the gap of 3.3 eV is HSE06's by our DFT code.", "As the Fermi level rises through the gap, the defect's charge goes from +1 to −1. (+1/−1) lies 2.06 eV above the valence-band top and 1.27 eV below the conduction-band bottom. It takes more than one electron at once (negative U), and there the charge 0 lies 1.21 eV higher by a hydrogen-like estimate.", "Counting from the valence-band top, the study from r²SCAN's energies, in the same gap, has (+1/−1) at 1.94 eV.", "At a charge of +1, it has 1 S at 1.35 Å, and one Ca atom has moved 0.8 Å away from it. At a charge of −1, it has 1 Ga at 1.67 Å and 1 La at 2.44 Å.", "Much of the conduction-band bottom lies on La, whose 4f levels r²SCAN misplaces, so the defect's levels are less sure than usual.", "HSE06 often makes so wide a gap too narrow, by a few tenths of an eV or, in the widest, by over 2 eV, so levels may lie further from one edge or both than is given, and one just inside the true gap may be missed."]}, "run_times": {"this_property": ["Our DFT code, r²SCAN single point (24 atoms, 16 k-points): 17 s on 4 vCPUs (AMD EPYC).", "Our DFT code, HSE06 single point (24 atoms, 16 k-points): 99 s on 32 vCPUs (AMD EPYC).", "Our DFT code, r²SCAN single point with band energies (24 atoms, 45 k-points, bands at 4 k-points): 13 s on 16 vCPUs (AMD EPYC).", "Our DFT code, r²SCAN DFPT Γ-point phonons, permittivity and Born charges with their ground state (24 atoms, 24 k-points, further k-points of its own for the field's response): 3.7 min on 16 vCPUs (AMD EPYC).", "pydefect, finite-size charge corrections, 19 runs: 2 to 3 s each on 4 vCPUs, summing to 40 s.", "Its runs, timed or not, include those on the perfect crystal, and the semilocal search for the defect's structures."]}}